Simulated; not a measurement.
{"formula": "Cs2LiSrCl5", "space_group": "Cmc2_1", "property": "relaxed structure and formation energy", "method": {"name": "r²SCAN+rVV10", "program": "dft"}, "notes": ["A learned potential took the relaxation's first steps, and DFT finished it. No distortion of lower symmetry was looked for, except any that an order of spins or orbitals brings, so the crystal may be unstable against one.", "The hull is built from a list of measured and predicted phases of these elements, in the same method. Most of those were relaxed by a learned potential and then loosely by DFT, which in a few left the potential's cell as it was.", "A label such as Cs1 counts that element's sites, in the structure's order.", "The formation energy is relative to bcc Cs, bcc Li, fcc Sr (ferromagnetic in r²SCAN+rVV10, unlike the real metal; the moments lower that metal by about 8 meV per Sr atom) and Cl₂ molecules.", "Our list of phases has no other structure of this formula, so none was compared.", "The gap of a halide in r²SCAN+rVV10 is typically 25 to 35% too narrow, by our tests."], "structure": {"cell": {"a": 4.403, "b": 18.715, "c": 14.124}, "sites": [["Cs", "4a", 0, 0.1095, 0], ["Cs", "4a", 0, 0.1338, 0.3518], ["Li", "4a", 0, 0.4574, 0.2605], ["Sr", "4a", 0, 0.188, 0.6599], ["Cl", "4a", 0, 0.0341, 0.685], ["Cl", "4a", 0, 0.3005, 0.0276], ["Cl", "4a", 0, 0.3255, 0.2968], ["Cl", "4a", 0, 0.338, 0.6732], ["Cl", "4a", 0, 0.4932, 0.9071]], "relaxed_in": "r²SCAN+rVV10", "before_relaxation": {"source": "a calculated one from the Alexandria database", "space_group": "Cmc2_1", "cell": {"a": 4.458, "b": 19.512, "c": 14.634}, "sites": [["Cs", "4a", 0, 0.1061, 0], ["Cs", "4a", 0, 0.1302, 0.3442], ["Li", "4a", 0, 0.4465, 0.2491], ["Sr", "4a", 0, 0.1938, 0.6505], ["Cl", "4a", 0, 0.0448, 0.6739], ["Cl", "4a", 0, 0.2994, 0.0201], ["Cl", "4a", 0, 0.3211, 0.2826], ["Cl", "4a", 0, 0.3388, 0.6674], ["Cl", "4a", 0, 0.4993, 0.8899]]}}, "values": {"formation_energy_eV_per_atom": -2.463, "energy_above_hull_meV_per_atom": 38, "cohesive_energy_eV_per_atom": 3.76, "band_gap_eV": 5.56, "gap_is_direct": true, "least_direct_gap_eV": 5.56, "density_g_per_cm3": 3.07, "volume_Å3_per_atom": 32.33, "magnetic_order": "none", "dimensions_of_bonding": 3, "is_polar": true, "nearest_neighbours_Å": {"Li–Cl": 2.27, "Sr–Cl": 2.81, "Cs–Cl": 3.33}, "neighbours": {"Cs1": "8 Cl at 3.36 to 3.82 Å", "Cs2": "8 Cl at 3.33 to 3.93 Å", "Li": "4 Cl (1 at 2.27, 2 at 2.45 and 1 at 2.52 Å) [LiCl₄, with angles of 99, 102, 112 and 128°]", "Sr": "6 Cl (1 at 2.81, 3 at 2.90 and 2 at 2.94 Å) [SrCl₆ octahedron, angles 80 to 99°]", "Cl1": "2 Li at 2.45 Å (128° apart), 1 Sr at 2.90 Å and 2 Cs at 3.75 and 3.93 Å", "Cl2": "2 Sr at 2.90 Å (99° apart) and 3 Cs (2 at 3.54 and 1 at 3.60 Å)", "Cl3": "1 Li at 2.52 Å, 2 Sr at 2.94 Å and 3 Cs (1 at 3.67 and 2 at 3.82 Å)", "Cl4": "1 Sr at 2.81 Å and 4 Cs (2 at 3.39 and 2 at 3.44 Å)", "Cl5": "1 Li at 2.27 Å and 4 Cs (2 at 3.33 and 2 at 3.36 Å)"}, "shortest_distances_of_other_pairs_Å": {"Li–Sr": 3.78}, "lowest_mixture_of_other_formulas": [{"formula": "Cs3Li2Cl5", "space_group": "Imm2", "share_of_atoms": 0.556, "formation_energy_eV_per_atom": -2.257, "structure_is_from": "the Materials Project"}, {"formula": "CsSr2Cl5", "space_group": "P2_1/c", "share_of_atoms": 0.444, "formation_energy_eV_per_atom": -2.806, "structure_is_by_analogy": true}], "energy_above_that_mixture_meV_per_atom": 38}, "notes_on_the_results": {"notes": ["Through its 4 Cl, Li shares edges with 2 Sr, and corners with 2 Li (Li–Cl–Li 128°). Through its 6 Cl, Sr shares edges with 2 Li and 2 Sr. That count leaves out Cs.", "No moments survive from a start with parallel spins.", "The band gap is direct, at Γ."], "on_the_method": {"known_error": "On compounds with a large volume per atom in our tests, it missed measured formation enthalpies by 0.06 eV per atom and volumes by 1.7% on average. Its competing phases and elements may have used any of our builds. Put on one zero, their energies agreed within 0.13 meV per atom in nine of ten, but about one magnetic run in fifty ended in another state."}}, "run_times": {"relaxation_and_ground_state": ["The learned potential PET-MAD, first guess at the structure, which DFT may not use (18 atoms): 12 s on 4 vCPUs (Intel Xeon).", "r²SCAN+rVV10 single point (18 atoms, 20 k-points, spin-polarised): 25 s on 4 vCPUs (Intel Xeon).", "r²SCAN+rVV10 single point (18 atoms, 80 k-points): 15 s on 16 vCPUs (Intel Xeon).", "r²SCAN+rVV10 relaxation (18 atoms, 20 k-points, 5 steps): 38 s on 16 vCPUs (Intel Xeon).", "r²SCAN+rVV10 single point with band energies (18 atoms, 20 k-points, bands at 54 k-points): 71 s on 16 vCPUs (Intel Xeon).", "r²SCAN+rVV10 single point with band energies (18 atoms, 20 k-points, bands at 5 k-points): 22 s on 4 vCPUs (Intel Xeon).", "Together these used 37 vCPU-minutes."]}}